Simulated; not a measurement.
{"formula": "V2Ni3Rh3", "space_group": "Pmmm", "property": "plasma frequency and Fermi velocity", "method": {"name": "r²SCAN", "program": "The DFT code and BoltzTraP2 26.3.1", "known_error": "In our tests on 28 metals, its plasma frequencies missed the measured ones by 13% in the median and were mostly too high, most of all in the magnets Fe and FeSn, at 1.7 and 2.6 times the measured."}, "notes": ["BoltzTraP2 interpolated the bands from 2275 irreducible k-points. The sums over the Fermi surface are at 300 K, without spin–orbit coupling. The plasma frequency is Drude's, unscreened. All electrons are taken to have one mean free path λ, which isn't calculated. Correlations that make electrons heavier are left out.", "These are the figures of the magnetic order that is given, and can change much with that order."], "caution": "The crystal's structure or ground state is in some doubt; see the notes after the results.", "structure": {"cell": {"a": 3.688, "b": 3.758, "c": 7.096}, "sites": [["V", "2q", 0, 0, 0.2477], ["Ni", "1e", 0, 0.5, 0], ["Ni", "2t", 0.5, 0.5, 0.2462], ["Rh", "1b", 0.5, 0, 0], ["Rh", "1d", 0.5, 0, 0.5], ["Rh", "1g", 0, 0.5, 0.5]], "relaxed_in": "r²SCAN", "starting_structure": "a calculated one from the Alexandria database"}, "values": {"plasma_frequency_eV": 3.34, "rms_fermi_velocity_1e5_m_per_s": 2.64, "resistivity_times_mean_free_path_1e-16_ohm_m2": 14.3, "lowest_plasma_frequency_eV": 2.8, "highest_plasma_frequency_eV": 3.7, "resistivity_times_mean_free_path_along_best_axis_1e-16_ohm_m2": 12.1, "resistivity_times_mean_free_path_along_worst_axis_1e-16_ohm_m2": 18.9, "spin_polarisation_of_current_percent": -29}, "ground_state": {"method": "r²SCAN", "program": "dft", "energy_above_hull_meV_per_atom": 19, "magnetic_order": "ferrimagnetic"}, "notes_on_the_results": {"notes": ["The plasma frequency is 3.70 eV along b, 3.44 along a and 2.80 along c, with a root mean square of 3.34.", "The resistivity times λ is 12.1 × 10⁻¹⁶ Ω m² along b, 13.4 along a and 18.9 along c, with a harmonic mean of 14.3.", "The mean plasma frequency is 1.98 eV for the majority spin and 2.68 eV for the minority spin, which add in squares. In these sums the two spins have 0.08 and 0.67 states per eV and atom, with root-mean-square velocities of 4.72 and 2.26 × 10⁵ m/s. With one relaxation time, the current's spin polarisation is 29%, in favour of the minority spin.", "The remaining notes are on the crystal's structure and ground state.", "DFT often gives a metal weak moments that the real one lacks, so this one's may not be real."]}, "run_times": {"this_property": ["r²SCAN single point with band energies, 12 runs (8 atoms, 900 k-points, spin-polarised): from 18 s (bands at 455 k-points) to 31 s (bands at 320 k-points) on 16 vCPUs (AMD EPYC), summing to 4.8 min.", "BoltzTraP2, band interpolation and Boltzmann transport, 4 runs (8 atoms): from 6 s (21 bands, 150 irreducible k-points) to 32 s (22 bands, 2,275 irreducible k-points) on 4 vCPUs (Intel Xeon), summing to 59 s.", "Together these used 81 vCPU-minutes."]}}